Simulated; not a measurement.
{"material": "amorphous Sb₂₈Ge₁₀Se₄₂S₂₀", "nominal_atomic_percent": {"Ge": 10.0, "S": 20.0, "Sb": 28.0, "Se": 42.0}, "how_its_cells_were_made": "A learned potential (a NEP) cooled 6 melts of about 100 atoms (starting temperature 1200 K) at 0.7 K/ps, under 0.3 GPa, and another, PET-MAD, annealed them. VASP, in r²SCAN+rVV10 without spin, then relaxed each glass's atoms and volume at 0 K. The melts were cooled under a load, which was chosen to bring six trial glasses near their measured densities. So fast a quench leaves more disorder than a real glass has, and the composition may really crystallise or unmix.", "cell": "Number 4 of 6. One cell's values scatter about the glass's.", "atoms_in_the_cell": {"Ge": 10, "S": 20, "Sb": 28, "Se": 42}, "structure": {"method": "A learned potential's quench, last relaxed in r²SCAN+rVV10 by our DFT code.", "cubic_cell_side_angstrom": 14.264, "positions_angstrom": {"Ge": [[3.92, 5.43, 12.6], [4.79, 1.09, 7.34], [9.17, 4.89, 3.93], [13.06, 0.36, 9.07], [10.62, 7.12, 1.06], [8.58, 9.75, 8.68], [11.91, 2.36, 13.31], [5.29, 10.28, 7.22], [6.0, 4.36, 6.44], [2.26, 9.7, 7.97]], "S": [[12.64, 2.1, 1.17], [13.79, 7.49, 11.61], [6.28, 0.28, 8.78], [10.94, 5.64, 5.04], [3.67, 13.68, 6.36], [8.38, 11.5, 9.95], [11.23, 9.03, 2.03], [1.54, 2.57, 3.94], [11.89, 2.27, 9.19], [3.84, 7.21, 11.21], [3.91, 13.83, 11.52], [1.44, 7.72, 8.63], [2.77, 5.47, 0.2], [11.55, 13.01, 9.07], [6.84, 8.67, 7.69], [4.91, 2.41, 13.86], [7.58, 5.74, 5.42], [3.08, 2.19, 8.27], [9.6, 7.45, 13.38], [2.07, 12.08, 0.59]], "Sb": [[13.71, 3.73, 4.48], [3.47, 4.55, 8.98], [3.83, 0.04, 14.25], [1.14, 0.58, 2.49], [11.65, 5.78, 12.42], [6.88, 12.69, 13.99], [6.31, 7.19, 11.02], [5.89, 8.65, 1.0], [11.37, 12.79, 6.59], [2.68, 10.79, 2.69], [0.74, 7.04, 5.53], [9.62, 5.78, 7.15], [13.68, 13.18, 12.74], [13.78, 3.76, 9.58], [14.07, 9.42, 13.01], [3.46, 3.29, 1.51], [8.15, 10.16, 5.07], [7.38, 2.21, 0.14], [2.07, 13.39, 8.32], [13.26, 8.23, 8.93], [13.4, 11.36, 3.75], [5.37, 1.34, 10.85], [9.24, 9.9, 11.86], [3.99, 6.19, 3.54], [10.6, 2.14, 5.85], [9.04, 10.11, 1.69], [3.57, 10.88, 13.25], [11.27, 0.14, 1.95]], "Se": [[1.69, 10.54, 11.55], [5.66, 4.45, 2.66], [12.86, 8.23, 6.23], [12.43, 0.28, 4.24], [6.29, 5.36, 12.89], [5.94, 11.17, 1.73], [5.78, 2.22, 5.48], [13.65, 3.76, 12.34], [3.77, 0.53, 2.69], [9.06, 3.38, 7.7], [1.67, 1.46, 14.1], [9.37, 11.87, 3.57], [7.71, 0.81, 12.22], [2.97, 3.65, 11.35], [4.08, 10.66, 9.24], [3.31, 8.72, 0.41], [3.49, 9.38, 5.95], [6.53, 11.92, 6.05], [14.2, 5.96, 3.28], [12.6, 5.98, 0.58], [0.08, 0.46, 7.09], [0.47, 0.3, 10.71], [0.56, 4.65, 6.64], [10.0, 3.63, 12.98], [0.56, 11.28, 7.72], [11.4, 0.19, 12.53], [12.47, 11.07, 11.72], [0.53, 9.36, 2.74], [4.23, 5.88, 6.13], [9.6, 8.03, 9.9], [9.26, 0.0, 6.49], [9.13, 2.56, 3.7], [6.61, 9.49, 12.3], [12.76, 12.31, 1.38], [10.11, 10.24, 6.87], [6.12, 4.35, 8.83], [8.67, 6.0, 1.93], [5.48, 8.3, 3.59], [1.38, 12.54, 4.29], [9.44, 11.92, 14.11], [7.21, 0.11, 1.67], [12.16, 5.76, 9.08]]}}, "density": {"method": "The volume that VASP's r²SCAN+rVV10 gave after the learned potential's quench.", "known_error": "It was about 4% under the measured density in 32 chalcogenide glasses and films.", "g_per_cm3": 4.63}, "thermal_conductivity": {"method": "Calculated by the harmonic theory of Allen and Feldman, in r²SCAN+rVV10 without spin, by our plane-wave PAW DFT code. That relaxed the cell's atoms again at its volume, to 0.003 eV/Å, and found its force constants by perturbation theory, at 300 eV and Γ. They were interpolated to 4×4×4 wavevectors, with the long-ranged forces of the Born charges. A mode's diffusivity sums its couplings to the others by the heat flux, and we gave that sum's delta function a Gaussian's standard deviation of 0.41 meV, which is four spacings of the lower half of the modes. The modes have Bose–Einstein statistics, and the structure is frozen at every temperature. Anharmonicity, the long free paths of sound waves, any electrons' heat and a film's interfaces are left out.", "known_error": "It usually reads low, and it failed its check on changes. For about 35 chalcogenide glasses and films at room temperature, it gave a median of about 0.75 of the measured value, and 0.6 to 1.15 for eight in ten. Most bulk selenides read about 0.7, as did Ge₂Sb₂Te₅, the best-measured film, while one laboratory's films and two Te-rich glasses mostly read high. It followed the changes among bulk Ge–Ga–Se glasses, but among like tellurides it did worse than assuming none. Other temperatures are unchecked, and many such glasses soften or crystallise below 600 K.", "cautions": ["Some of these results are doubtful; see the notes after them."], "at_300_k_w_per_m_k": 0.175, "along_x_y_and_z_at_300_k_w_per_m_k": [0.147, 0.177, 0.201], "by_temperature_w_per_m_k": {"100 K": 0.155, "150 K": 0.166, "200 K": 0.171, "250 K": 0.173, "300 K": 0.175, "400 K": 0.176, "500 K": 0.177, "600 K": 0.177}, "notes_on_the_results": {"cautions": ["In this cell, some interpolated modes away from Γ are imaginary, and are left out."]}}, "dielectric_response": {"method": "Perturbation theory in r²SCAN+rVV10 by our DFT code, on one shifted k-point, with the ions' part from the harmonic modes at Γ. One soft mode can dominate that part in a cell.", "known_error": "These weren't checked against measurements, and defect levels in a quenched cell's gap can inflate them. In 99 chalcogenide cells the electronic constant was a median 6% above that of a method in VASP, and the static one 9%.", "electronic_dielectric_constant": 8.72, "static_dielectric_constant": 20.3, "mean_born_charges_e": {"Ge": 2.73, "S": -2.03, "Sb": 3.2, "Se": -1.82}}, "run_times": ["r²SCAN+rVV10 relaxation, perturbation theory with a field and Allen–Feldman sums in our DFT code (100 atoms): 1,195 s on 16 vCPUs (AMD EPYC)."]}